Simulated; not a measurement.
{"formula": "CsGdZnTe3", "space_group": "Cmcm", "property": "lattice thermal conductivity", "of": {"temperature_K": 300}, "method": {"name": "the phonons' Boltzmann equation with three-phonon, four-phonon and isotope scattering but none by spins, and wave-like tunnelling between branches, on forces from r²SCAN+rVV10", "program": "The DFT code, phono3py 4.13 and FourPhonon 1.3, with our own scripts for the force constants", "known_error": "In our test of r²SCAN near 300 K on 44 crystals that are bonded in three dimensions, it lay typically 13% above single crystals' measured values and 50% above polycrystals', and one in ten was off by a factor of 2. None of those was a metal or a magnet, or held hydrogen."}, "notes": ["The conductivity is a mean over directions, for the perfect lattice as it is at 0 K, whether or not that survives to this temperature.", "The force constants were fitted to the forces in 58 randomly displaced supercells, with Born charges found by perturbation theory with PBEsol, on the crystal as relaxed in that.", "The strongest bonds set the cubic forces' share, which says little of a loosely held atom.", "The carriers' medians are weighted by the heat that each mode carries, and that of the free path needn't be the product of the other two. These medians follow whichever modes still carry the heat, so more scattering can raise them.", "The carriers' speed along a direction is only its part that way, and the figures that name no direction are of the mean.", "Branches are counted from the lowest at each wavevector.", "The phonons' mesh has 750 wavevectors, and a listed mode's share of the heat is that of all its equivalent wavevectors together. The modes nearest Γ also stand for the longer waves that the mesh misses, so their shares, and those of the lowest frequencies, depend on the mesh.", "Tunnelling between branches is in the conductivity, and is left out of the shares of the heat and of the medians.", "An element's sites are numbered in the order in which the structure lists them.", "The heat capacity and the diffusivity too are the vibrations' alone.", "Wavevectors q are in the reciprocal axes of the conventional cell. After ≡ comes the shortest equivalent one.", "The values leave out spin–orbit coupling.", "The remaining notes are on the crystal's structure and ground state.", "The gap in r²SCAN+rVV10 is typically 20 to 30% too narrow, by our tests.", "With spin–orbit coupling a gap in r²SCAN+rVV10 is usually too narrow, so it needn't be nearer the real one than the gap without.", "r²SCAN+rVV10 can choose the wrong magnetic order, or give one to a crystal that really has none."], "caution": "The crystal's structure or ground state is in some doubt; see the notes after the results.", "values": {"conductivity_W_per_m_K": 1.1, "conductivity_by_axis_W_per_m_K": {"a": 1.7, "b": 0.44, "c": 1.0}, "isotopically_pure_conductivity_W_per_m_K": 1.1, "conductivity_in_100_nm_grains_W_per_m_K": 0.87, "conductivity_by_axis_within_one_100_nm_grain_W_per_m_K": {"a": 1.4, "b": 0.35, "c": 0.89}, "frequency_below_which_heat_is_carried_in_100_nm_grains_cm-1": {"50%": 36, "90%": 89}, "percent_of_heat_by_the_lowest_three_branches_in_100_nm_grains": 46, "lattice_thermal_diffusivity_mm2_per_s": 0.94, "isochoric_heat_capacity_MJ_per_m3_K": 1.13, "heat_carriers": {"median_free_path_nm": 14, "median_speed_km_per_s": 1.3, "median_lifetime_ps": 11, "percent_of_heat_capacity_that_carries_half_the_heat": 2.6}, "heat_carriers_along_the_best_direction": {"median_speed_km_per_s": 1.2, "median_lifetime_ps": 12, "percent_of_heat_capacity_that_carries_half_the_heat": 1.6}, "heat_carriers_along_the_worst_direction": {"median_speed_km_per_s": 0.74, "median_lifetime_ps": 15, "percent_of_heat_capacity_that_carries_half_the_heat": 0.52}, "frequency_below_which_heat_is_carried_cm-1": {"50%": 33, "90%": 83}, "percent_of_heat_by_frequency_cm-1": {"0 to 20": 25, "20 to 40": 38, "40 to 60": 17, "60 to 80": 9, "80 to 100": 4, "100 to 120": 2, "120 to 140": 1, "over 140": 4}, "percent_of_heat_by_branch": {"1": 16, "2": 17, "3": 19, "4": 9, "5": 8, "6": 2, "7 to 36": 28}, "modes_that_carry_the_most_heat": [{"branch": 3, "at": "q = (1/15, 0, 0)", "equivalent_wavevectors": 2, "frequency_cm-1": 15, "speed_km_per_s": 3.0, "lifetime_ps": 84, "percent_of_heat": 3.6}, {"branch": 3, "at": "q = (1/15, 1/5, 0)", "equivalent_wavevectors": 4, "frequency_cm-1": 18, "speed_km_per_s": 2.8, "lifetime_ps": 22, "percent_of_heat": 1.4}, {"branch": 4, "at": "q = (2/15, 1/5, 1/5)", "equivalent_wavevectors": 8, "frequency_cm-1": 34, "speed_km_per_s": 2.5, "lifetime_ps": 16, "percent_of_heat": 1.3}, {"branch": 2, "at": "q = (1/15, 0, 1/5)", "equivalent_wavevectors": 4, "frequency_cm-1": 15, "speed_km_per_s": 1.9, "lifetime_ps": 40, "percent_of_heat": 1.2}, {"branch": 3, "at": "q = (0, 1/5, 0)", "equivalent_wavevectors": 2, "frequency_cm-1": 9, "speed_km_per_s": 2.2, "lifetime_ps": 73, "percent_of_heat": 1.2}, {"branch": 2, "at": "q = (1/15, 0, 0)", "equivalent_wavevectors": 2, "frequency_cm-1": 9, "speed_km_per_s": 1.7, "lifetime_ps": 83, "percent_of_heat": 1.2}, {"branch": 1, "at": "q = (1/15, 1/5, 0)", "equivalent_wavevectors": 4, "frequency_cm-1": 9, "speed_km_per_s": 1.4, "lifetime_ps": 67, "percent_of_heat": 1.1}, {"branch": 2, "at": "q = (1/15, 1/5, 1/5)", "equivalent_wavevectors": 8, "frequency_cm-1": 17, "speed_km_per_s": 1.7, "lifetime_ps": 23, "percent_of_heat": 1.1}], "heat_capacity_weighted_anharmonic_linewidth_percent_of_frequency": 2.4, "cubic_forces_at_classical_thermal_displacements_percent_of_harmonic": 22, "four_phonon_percent_of_heat_carrying_phonons_scattering": 12, "tunnelling_percent_of_conductivity": 7}, "structure": {"cell": {"a": 4.413, "b": 16.711, "c": 11.714}, "sites": [["Cs", "4c", 0, 0.2563, 0.25], ["Gd", "4a", 0, 0, 0], ["Zn", "4c", 0, 0.5403, 0.25], ["Te", "4c", 0, 0.9419, 0.25], ["Te", "8f", 0, 0.376, 0.5592]], "relaxed_in": "r²SCAN+rVV10", "starting_structure": "a measured one from the Crystallography Open Database"}, "ground_state": {"method": "r²SCAN+rVV10", "program": "dft", "energy_above_hull_meV_per_atom": 0, "magnetic_order": "antiferromagnetic"}, "notes_on_the_results": {"notes": ["The forces are those of the antiferromagnetic state that was calculated, at 0 K. Its spins then have less symmetry than the crystal, so the fit averages the force constants over their domains, and misses the harmonic forces by 0.5%. Heat that the spins carry is left out, and so is their scattering of phonons. That scattering would lower the lattice's part, above all where the spins are disordered. In our test at 300 K, MnF₂, MnO and MnTe, and NiO and Fe₂O₃ with a U, came out at 0.7 to 1.4 times their measured conductivities, but Cr₂O₃ at 3.4 times.", "The conductivity would be 13% higher without four-phonon scattering, and 2% lower in the relaxation-time approximation.", "Our own correction for the longest sound waves, which phono3py's mesh samples poorly, gives 8% of the conductivity.", "The grains' walls are taken to scatter every phonon. The conductivity in grains includes 0.08 W/(m K) of tunnelling, which was calculated again with the walls' scattering added to the modes' widths. The values by axis within one grain include tunnelling.", "Tunnelling isn't calculated again for the mean values without four-phonon scattering and with one isotope of each element, but is held at 0.08 W/(m K).", "By the fitted force constants, the lowest optical mode at Γ is 27 cm⁻¹, with 40% of its kinetic energy on Te (28% on Te2 and 12% on Te1), 30% on Cs and 29% on Gd; and the lowest mode of the waves that double the cell, at the zone-boundary point q = (1, 0, 0) ≡ (0, 1, 0), is 15 cm⁻¹, moving the atoms mostly along c, with 54% of its kinetic energy on Te (30% on Te2 and 24% on Te1) and 30% on Gd. Under 40 cm⁻¹ the fit can be off by tens of cm⁻¹, and can hide a weak instability. A mode can be low because its atoms are heavy, so these shares needn't show which atom is held most loosely.", "A separate calculation of its harmonic spectrum, by frozen waves, found no imaginary mode at its own wavevectors.", "The remaining notes are on the crystal's structure and ground state.", "The ground state's band edges weren't searched for again with spin–orbit coupling, so its gap with that may be too wide."]}, "run_times": {"this_property": ["Drawing of randomly displaced supercells: 1 s on 4 vCPUs (AMD EPYC).", "r²SCAN+rVV10 single point, 62 runs (spin-polarised): from 42 s (96 atoms, 2 k-points) to 4.0 min (120 atoms, 2×2×2 k-mesh) on 16 vCPUs (AMD EPYC), summing to 99 min.", "PBEsol single point (24 atoms, 12 k-points, spin-polarised): 33 s on 4 vCPUs (AMD EPYC).", "PBEsol single point (24 atoms, 64 k-points, spin-polarised): 29 s on 16 vCPUs (AMD EPYC).", "PBEsol relaxation, 2 runs (24 atoms, spin-polarised): 28 s (60 k-points, 2 steps) and 39 s (24 k-points, 7 steps) on 16 vCPUs (AMD EPYC).", "PBEsol single point with band energies, 3 runs (24 atoms, 60 k-points, spin-polarised): from 30 s (bands at 10 k-points) to 1.7 min (bands at 87 k-points) on 16 vCPUs (AMD EPYC), summing to 3.1 min.", "PBEsol DFPT permittivity and Born charges with their ground state (24 atoms, 36 k-points, further k-points of its own for the field's response, spin-polarised): 5.3 min on 16 vCPUs (AMD EPYC).", "phono3py and FourPhonon, phonon Boltzmann transport with three-phonon scattering and randomly sampled four-phonon processes, after a fit of force constants to given forces (12 atoms, 750 three-phonon q-points): 4.8 min on 16 vCPUs (AMD EPYC).", "Together these used 30 vCPU-hours."]}}